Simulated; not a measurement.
{"formula": "Co2TiSn", "space_group": "Fm-3m", "property": "relaxed structure and ground state", "method": {"name": "r²SCAN", "program": "dft", "spin_orbit_shift_from": {"band gap": "r²SCAN+SOC", "formation energy": "r²SCAN+SOC"}, "in_general": "The crystal is relaxed with density functional theory in a plane-wave PAW code, using r²SCAN, a meta-GGA functional, with spin. DFT starts from a learned potential's guess (PET-MAD or PET-OMat) where that lies near the starting structure, and from the starting structure too where the guess goes far. A few collinear magnetic orders are tried wherever a moment survives, and the relaxation keeps the starting symmetry unless such an order lowers it. All this is at 0 K, for perfectly ordered crystals, without zero-point energy, spin–orbit coupling, a Hubbard U or long-range dispersion forces.", "caveats": ["Grey tin, the reference for Sn, really lies about 0.02 eV per atom below white tin, the metal (Mehl et al., arXiv:2010.07168), and r²SCAN makes that 0.13. So a metal's formation energy can be about 0.1 eV too high for each Sn atom, as our fit to measured intermetallics also finds, with a wide scatter. That changes its energy above competing phases only as far as elemental Sn is one of those competing phases.", "r²SCAN puts the magnetic metals Cr, Fe and Co too low in energy beside many of their compounds, so one that has been made can seem unstable, most of all where that element is among its competing phases. In our tests, the formation energies of CoSb, Co₂P, Zr₂Co, HfCo₂, FeGe, FeSi and Cr₃Si lay about 0.1 to 0.2 eV per atom above measured ones, but those of Pt's alloys with Cr or Fe (CrPt₃, FePt, FePt₃ and Fe₃Pt) lay about as far below."]}, "notes": ["r²SCAN puts the magnetic metals Cr, Fe and Co too low in energy beside many of their compounds, so one that has been made can seem unstable, most of all where that element is among its competing phases. In our tests, the formation energies of CoSb, Co₂P, Zr₂Co, HfCo₂, FeGe, FeSi and Cr₃Si lay about 0.1 to 0.2 eV per atom above measured ones, but those of Pt's alloys with Cr or Fe (CrPt₃, FePt, FePt₃ and Fe₃Pt) lay about as far below. Grey tin, the reference for Sn, really lies about 0.02 eV per atom below white tin, the metal (Mehl et al., arXiv:2010.07168), and r²SCAN makes that 0.13. So a metal's formation energy can be about 0.1 eV too high for each Sn atom, as our fit to measured intermetallics also finds, with a wide scatter. That changes its energy above competing phases only as far as elemental Sn is one of those competing phases."], "values": {"volume_Å3_per_atom": 13.88, "density_g_per_cm3": 8.5, "formation_energy_eV_per_atom": -0.373, "cohesive_energy_eV_per_atom": 4.72, "band_gap_eV": 0.0, "formation_energy_with_spin_orbit_eV_per_atom": -0.372, "band_gap_with_spin_orbit_eV": 0.0, "magnetic_order": "ferromagnetic", "net_spin_moment_μB_per_formula_unit": 2.0, "largest_atomic_spin_moment_μB": 1.25}, "structure": {"cell": {"a": 6.056}, "sites": [["Co", "8c", 0.25, 0.25, 0.25], ["Ti", "4a", 0, 0, 0], ["Sn", "4b", 0.5, 0.5, 0.5]], "relaxed_in": "r²SCAN", "starting_structure": "a measured one from the Crystallography Open Database", "before_relaxation": {"space_group": "Fm-3m", "cell": {"a": 6.076}, "sites": [["Co", "8c", 0.25, 0.25, 0.25], ["Ti", "4a", 0, 0, 0], ["Sn", "4b", 0.5, 0.5, 0.5]]}}, "measured": ["Measured at an unlisted temperature: a = 6.076 Å (Journal of Magnetism and Magnetic Materials 30, 374, 1983; COD 1525529). The relaxed volume is 1.0% smaller."], "notes_on_the_results": {"notes": ["Relaxed Co₂TiSn: space group Fm-3m, 4 atoms in the primitive cell, 13.88 Å³ per atom, 8.50 g/cm³", "Neighbours: Co has 4 Ti at 2.62 Å, 4 Sn at 2.62 Å and 6 Co at 3.03 Å. Ti has 8 Co at 2.62 Å and 6 Sn at 3.03 Å. Sn has 8 Co at 2.62 Å and 6 Ti at 3.03 Å.", "Formation energy: −0.373 eV per atom, from ferromagnetic fcc Co (space group Fm-3m, lower in r²SCAN than its usual form), ω-Ti (space group P6/mmm, lower in r²SCAN than its usual form) and grey Sn (space group Fd-3m).", "Magnetism: ferromagnetic, with a net moment of 2.00 μB per formula unit (μ₀M = 0.420 T). The moments within atomic spheres, whose radii are about 0.4 of each atom's shortest bond and so grow with it, are Co 1.25, Ti −0.23 μB.", "This is the lowest state found from eight collinear starts. On the structure relaxed from parallel spins, rougher runs with fewer k-points give the states these energies in meV per Co, by the share of Co–Co pairs that are opposed: parallel, 0; 1/6 at 3.03 Å, +59; 1/3 at 3.03 Å, +124; half at 3.03 Å, +137; all at 3.03 Å (0.9 μB on Co), +354. With each relaxed and with the full k-points, the best other state of short period lies 122 meV per Co higher. An order that turns over less often, as with two layers up and two down, or unevenly, as with one spin in four, lies closer to parallel spins, at +56 meV per Co with the full k-points, but isn't counted as the best other state. The list leaves out further states, from +162 up.", "Band gap (r²SCAN): none, so it is a metal. Its electrons could fill whole bands, but these overlap the next by at least 0.88 eV. The density of states at the Fermi level, averaged over about 0.1 eV, is 0.21 per eV per atom. Its spin polarisation is 100%, in favour of the majority spin. It is a half-metal: the minority spin has a gap of 1.11 eV, with the Fermi level 0.27 eV above the gap's lower edge.", "In r²SCAN it is a metal with spin–orbit coupling and without it. The coupling hardly changes the density of states at the Fermi level.", "Spin moments in μB with the coupling (and without it, on the same k-mesh), started from the ground state's own along c: Co 1.25 (1.25), Ti 0.23 (0.23), net 2.00 (2.00) per formula unit. Orbital moments aren't counted.", "In r²SCAN the coupling raises the formation energy by 0.001 eV per atom, to −0.372."]}, "run_times": {"this_calculation": ["r²SCAN single point, 9 runs: from 3 s (4 atoms, 8×8×8 k-mesh, light settings) to 14 s (8 atoms, 768 k-points, spin-polarised) on 4 vCPUs (AMD EPYC), summing to 63 s.", "r²SCAN single point, 2 runs (spin-polarised): 11 s (8 atoms, 864 k-points) and 12 s (16 atoms, 384 k-points) on 16 vCPUs (AMD EPYC).", "r²SCAN relaxation (4 atoms, 9×9×9 k-mesh, spin-polarised, 4 steps): 8 s on 4 vCPUs (AMD EPYC).", "r²SCAN relaxation, 5 runs (spin-polarised): from 18 s (8 atoms, 392 k-points, 5 steps) to 54 s (16 atoms, 243 k-points, 6 steps) on 16 vCPUs, summing to 2.4 min.", "r²SCAN single point (4 atoms, 8×8×8 k-mesh, spin-polarised, light settings): 4 s on 4 vCPUs (AMD EPYC).", "r²SCAN single point with band energies, 3 runs (4 atoms, 16×16×16 k-mesh, spin-polarised): from 8 s (bands at 11 k-points) to 11 s (bands at 132 k-points) on 4 vCPUs (AMD EPYC), summing to 27 s.", "r²SCAN single point with density of states (4 atoms, 14×14×14 k-mesh, spin-polarised): 7 s on 4 vCPUs (AMD EPYC).", "r²SCAN+SOC single point with density of states (4 atoms, 14×14×14 k-mesh): 2.0 min on 16 vCPUs (Intel Xeon).", "Together these used 82 vCPU-minutes."]}}